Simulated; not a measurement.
{"film": "amorphous In–Ga–Zn oxide (In:Ga:Zn = 2:1:1)", "defect": "one added H", "method": "Plane-wave PAW DFT in VASP 6.6.1, with the potentials In_d, Ga_d_GW, Zn, O and H, at 450 eV, in a periodic amorphous cell of about 72 metal atoms, made self-consistent at the one k-point (¼, ¼, ¼). Each run begins with a rough one in PBEsol, which in a charged cell gives a BRMIX warning, as it starts from neutral atoms. Every run is a single point at a structure that r²SCAN relaxed in our DFT code, in a cell that a learned potential had quenched. A defect's structure is a minimum from a search about one site. It needn't be the lowest there, nor its charge the stable one. The cell has one defect for about 100 O, and a uniform background cancels any charge. Its O are matched to the perfect film's by the least movement, which also names any vacant site, and a distance from the defect is from the nearest of that site and its H. r²SCAN and LAK are meta-GGAs, and HSE06 is a screened hybrid. A shift is a core electron's binding energy, as XPS sees it, less its element's mean in the perfect cell. An initial-state shift has no hole, and is that of the depth of r²SCAN's 1s level, for the metals too. A shift with the hole comes from the cost in total energy of taking an electron from one atom's O 1s, In 3d, Ga 2p or Zn 2p shell and out of the cell, while the valence electrons relax, without spin, and the atoms and the other core electrons are held. That cost less the 1s level's depth is set against its mean over eight O, or two atoms of that metal, drawn at random from the perfect cell, and the difference is added to the initial-state shift. A defect's cell is aligned with the perfect one on the levels of the half of the atoms that lie furthest from the defect. The atoms described are any hydroxyl's O, the nearest metal to any H on metal and, where electrons are trapped, the nearby metal or pair of metals whose spheres gain most s electrons in r²SCAN. Beside an H, those must also match the metals that hold the electrons in our DFT code. If that leaves no O or no metal, the most changed one is added, which is that within 4 Å whose 1s level the defect moves most, up or down. In, Ga and Zn count as bonded to O within 2.65, 2.35 and 2.5 Å, and to H within 2.45, 2.2 and 2.25, and H to O within 1.3.", "film's_making": "The film is modelled by 8 cubic, periodic and stoichiometric cells of 171 atoms, with no surface and no hydrogen of their own. A learned potential cooled each from a melt, at 10 K/ps from 1,900 to 700 K, at no pressure. r²SCAN relaxed the cells to zero pressure, though a cube keeps a shear stress of about 1 GPa, and aged them: it put a vacancy (neutral, and +2) or a proton at each O, or a hydride beside each metal atom, relaxed, undid that and relaxed again, and kept any form that was over 0.04 eV lower with no O–O or metal–metal bond. A wider search can still find lower ones. A sputtered or ALD film isn't made so, and its structure may differ.", "known_errors": "An initial-state shift can have the wrong sign beside a defect: in our first 450 or so defects, r²SCAN's hole added 0.4 to 1.0 eV at a hydroxyl, and took 0.3 to 1.0 eV from a metal with trapped electrons, 0.2 ± 0.1 from a hydride's metal and 0.1 ± 0.2 from an O beside a vacancy. Beside a charged defect that was alone, with no free carriers, the shifts would be roughly 0.2 eV higher for each positive charge and lower for each negative one, which can be 100% of them, and that isn't added. The few drawn atoms leave the zero of the shifts with a hole unsure by about 0.04 eV, or 8% of a shift of 0.5 eV. In five defects' cells, a cutoff of 600 eV or four k-points moved r²SCAN's shifts by at most 0.01 eV, or 2% of their mean size. Between gases, such shifts were within about 5% of those of PySCF with all electrons, though each metal had only two or three gases. No larger cell was tried, and no second code has repeated a film.", "lab_check": "Against hydroxyls' measured O 1s shifts in eight crystalline hydroxides and oxyhydroxides, r²SCAN's were 14% (0.16 eV) off on average, mostly too small, which passes our bar of 25%. LAK's and HSE06's were 12% off. In amorphous InGaZnO₄, ZnGa₂O₄ and ZnAl₂O₄, seven separations of O 1s from a metal's line, less the same in that metal's own oxide, were 92% (0.23 eV) off in r²SCAN, which misses that bar, though the sources themselves scatter by 0.1 to 0.3 eV. The shifts of metal–metal bonds in GaSe and InSe had the right sign and were 33% too small, but are too few for a test. No shift at a vacancy or a hydride was checked.", "series": "XPS shifts: added H atoms in amorphous In–Ga–Zn oxide (In:Ga:Zn = 2:1:1)", "cell": {"name": "cell 7, site 149, from a search of the whole cell", "atoms_with_no_defect": "In36 Ga18 Zn18 O99", "side_Å": 13.11, "film's_density_g/cm³": 6.1}, "charge": "−1", "hydrogen_is": "a hydroxyl", "atoms_within_4_Å_of_the_defect_or_described_below,_by_their_numbers_in_this_cell,_xyz_in_Å": "H 171: 0.00 0.00 0.00; O 78: 0.17 0.88 -0.40; O 149: -0.11 -1.80 1.09; Zn 56: -0.34 1.09 -2.36; O 108: 0.71 -2.04 -1.52; O 120: -1.82 0.04 1.94; O 76: 2.03 0.17 1.76; In 29: 2.15 1.61 0.21; In 21: 1.95 -1.91 1.22; In 2: -0.92 2.98 0.36; In 32: -3.00 -0.78 0.47; In 33: 0.54 0.81 3.09; Zn 67: -1.14 -1.68 2.70; O 138: -1.23 -0.49 -3.13; In 28: -0.38 -3.41 -0.31; O 163: -1.28 2.70 -1.74; O 102: 0.22 2.79 2.34; O 92: -2.46 -2.74 -0.11; Ga 43: -0.32 -2.08 -3.07; O 142: 1.26 3.53 0.01; In 19: 2.89 0.69 -3.24; In 18: 2.66 -2.04 -2.31", "about_this_form": ["Unlike most, this form came from a search of the whole cell, and its H lies within 3.5 Å of the site.", "Its H is bonded as at charge +1, and metals nearby trap the two further electrons. Except in Ga-rich films with no In, such forms nearly always lie over their site's form at +1 in HSE06, even with the Fermi level at the conduction edge.", "The film doesn't go back once this defect is undone, so its changes include a lasting rearrangement."], "atoms": [{"line": "O 1s of atom 78", "is": "a hydroxyl's O", "neighbours_(and_how_many_O_each_metal_has)": "Zn at 2.04 Å (4 O), In at 2.19 Å (5 O), In at 2.48 Å (6 O); H at 0.981 Å", "from_the_defect_Å": 0.98, "in_the_perfect_film": "Zn at 2.06 Å (4 O), In at 2.16 Å (5 O), In at 2.20 Å (6 O), In at 2.22 Å (6 O)", "moved_from_there_Å": 0.31, "initial-state_shift_in_r²SCAN_eV": 0.85, "of_which_the_change_from_the_perfect_film_eV": 0.97, "shift_with_the_hole_eV": {"r²SCAN": 1.41, "LAK": 1.55, "HSE06": 1.42}}, {"line": "In 3d of atom 19", "is": "a metal with a share of the trapped electrons", "neighbours": "O at 2.12, 2.12, 2.22 and 2.51 Å; nearest metal In at 2.89 Å", "from_the_defect_Å": 4.39, "in_the_perfect_film": "O at 2.02, 2.04, 2.11, 2.16 and 2.45 Å; nearest metal Ga at 3.09 Å", "moved_from_there_Å": 0.69, "s_electrons_gained_in_r²SCAN": 0.14, "initial-state_shift_in_r²SCAN_eV": 0.12, "of_which_the_change_from_the_perfect_film_eV": -0.12, "shift_with_the_hole_eV": {"r²SCAN": -0.48, "LAK": -0.49, "HSE06": -0.53}}, {"line": "In 3d of atom 18", "is": "a metal with a share of the trapped electrons", "neighbours": "O at 2.09, 2.10, 2.21, 2.32 and 2.49 Å; nearest metal In at 2.89 Å", "from_the_defect_Å": 4.07, "in_the_perfect_film": "O at 2.09, 2.09, 2.12, 2.21, 2.25 and 2.60 Å; nearest metal Ga at 3.12 Å", "moved_from_there_Å": 0.3, "s_electrons_gained_in_r²SCAN": 0.08, "initial-state_shift_in_r²SCAN_eV": 0.02, "of_which_the_change_from_the_perfect_film_eV": 0.07, "shift_with_the_hole_eV": {"r²SCAN": -0.48, "LAK": -0.52, "HSE06": -0.55}}], "other_atoms_within_4_Å": {"columns": "the atom (and its neighbours), its distance from the defect in Å, its initial-state shift in r²SCAN, and the change in that from the perfect film, in eV", "rows": ["O 149 (In2Zn, was In3Zn) 2.10 -0.80 -0.33", "Zn 56 (4 O) 2.62 0.11 0.10", "O 108 (In2Ga) 2.64 -0.42 -0.23", "O 120 (In2Zn, was In3Zn) 2.66 -0.11 -0.39", "O 76 (In4) 2.69 0.49 0.16", "In 29 (5 O) 2.69 0.14 -0.20", "In 21 (5 O) 2.99 -0.07 0.03", "In 2 (6 O) 3.14 -0.02 0.23", "In 32 (4 O) 3.14 0.47 0.02", "In 33 (5 O, was 6 O) 3.24 0.56 0.06", "Zn 67 (4 O) 3.38 -0.25 -0.05", "O 138 (GaZn2) 3.40 0.23 0.06", "In 28 (6 O, was 5 O) 3.45 -0.25 -0.14", "O 163 (InGaZn) 3.45 -0.19 0.14", "O 102 (In4) 3.65 0.03 -0.01", "O 92 (In4) 3.69 0.54 -0.21", "Ga 43 (4 O) 3.72 -0.05 0.09", "O 142 (In4) 3.75 -0.20 -0.22"]}, "initial-state_shifts_in_r²SCAN_of_the_cell's_98_O_other_than_a_hydroxyl's": {"mean_change_from_the_perfect_film_of_the_9_within_4_Å_eV": -0.11, "greatest_eV": {"here": 0.89, "at_the_same_sites_in_the_perfect_film": 0.89}, "number_over_+0.8_eV": {"here": 2, "at_the_same_sites_in_the_perfect_film": 2}}, "rough_addition_to_the_shifts_beside_the_defect_if_it_were_alone,_with_no_background_or_free_carriers,_as_a_point_charge_in_the_film's_calculated_static_permittivity_eV": -0.19, "mean_seconds_for_one_hole_on_16_vCPUs,_with_the_last_two_starting_from_r²SCAN's_orbitals": {"the start in PBEsol": 290, "r²SCAN": 477, "LAK": 614, "HSE06": 2920}, "run_times": ["r²SCAN ground state, with core levels and field gradients, in VASP, 2 runs (171 to 172 atoms): 499 to 644 s each on 16 vCPUs (AMD EPYC, Intel Xeon).", "single points with a core hole in r²SCAN, then LAK, then HSE06, in VASP, 3 runs (172 atoms): 3,503 to 5,339 s each on 16 vCPUs (AMD EPYC).", "LAK ground state, with core levels and field gradients, in VASP (172 atoms): 650 s on 16 vCPUs (Intel Xeon).", "HSE06 ground state, with core levels and field gradients, in VASP (172 atoms): 2,778 s on 16 vCPUs (AMD EPYC)."]}